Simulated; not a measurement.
{"formula": "BaCdGe", "space_group": "P6_3/mmc", "property": "electric field gradients and quadrupole couplings", "method": {"name": "r²SCAN", "program": "dft", "known_error": "In our tests on 74 crystals, 83 quadrupole couplings of various elements lay typically 10% from the measured ones, and within 25% four times in five, though small ones can be far off."}, "notes": ["The gradients are for atoms at rest. Vzz is the tensor's principal value of largest size. A coupling is the size of eQVzz/h, for the isotope's tabulated quadrupole moment Q (Stone, IAEA, INDC(NDS)-0833, 2021)."], "caution": "Some of these results are doubtful; see the notes after them.", "values": {"sites": {"Ba": {"Vzz_1e21_V_per_m2": -1.77, "asymmetry": 0.0, "Vzz_axis": "along c", "isotope": "137Ba", "quadrupole_coupling_size_MHz": 10.1, "highest_NQR_line_MHz": 5.04}, "Cd": {"Vzz_1e21_V_per_m2": 21.3, "asymmetry": 0.0}, "Ge": {"Vzz_1e21_V_per_m2": -5.98, "asymmetry": 0.0, "isotope": "73Ge", "quadrupole_coupling_size_MHz": 28.3, "highest_NQR_line_MHz": 4.72}}}, "structure": {"cell": {"a": 4.696, "c": 9.612}, "sites": [["Ba", "2a", 0, 0, 0], ["Cd", "2c", "1/3", "2/3", 0.25], ["Ge", "2d", "1/3", "2/3", 0.75]], "relaxed_in": "r²SCAN", "starting_structure": "a measured one from the Crystallography Open Database"}, "ground_state": {"method": "r²SCAN", "program": "dft", "energy_above_hull_meV_per_atom": 0, "magnetic_order": "none"}, "notes_on_the_results": {"notes": ["At Cd and Ge, a coarser mesh of k-points may change the gradient by up to a quarter, or by 0.04 × 10²¹ V/m² where it is small.", "The remaining notes are on the crystal's structure and ground state.", "Only estimates put some other structures of this formula higher, so one may still be lower. They rest partly on a stored DFT result in the DFT code's r²SCAN+rVV10, shifted by a fit to the scale of the DFT code's r²SCAN, and partly on a structure that a learned potential relaxed, and DFT didn't."]}, "run_times": {"this_property": ["r²SCAN single point with electric field gradients (6 atoms, 2,700 k-points): 7 s on 16 vCPUs (AMD EPYC).", "r²SCAN single point with electric field gradients (6 atoms, 1,372 k-points): 19 s on 4 vCPUs (AMD EPYC).", "Together these used 3.1 vCPU-minutes."]}}